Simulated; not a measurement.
{"formula": "MoO2Br2", "space_group": "Pmm2", "property": "effective masses", "method": {"name": "r²SCAN+rVV10 without spin–orbit coupling or phonons, as the bare bands' conductivity masses, averaged over each edge's carriers at 300 K", "program": "The DFT code and BoltzTraP2 26.3.1", "known_error": "In our tests against HSE06 with spin–orbit coupling, r²SCAN's mean masses were 8% off for the electrons of 12 semiconductors and 13% off for the holes of nine, which were mostly too light."}, "notes": ["The layers lie in the ac plane.", "A carrier's mass is the harmonic mean over directions.", "The distance to the next band is the least at one k-point, among the states within 0.1 eV of the edge.", "Coordinates of k are in the reciprocal axes of the conventional cell."], "caution": "The crystal's structure or ground state is in some doubt; see the notes after the results.", "structure": {"cell": {"a": 3.708, "b": 8.442, "c": 3.98}, "sites": [["Mo", "1a", 0, 0, 0], ["O", "1a", 0, 0, 0.4276], ["O", "1c", 0.5, 0, 0.9271], ["Br", "2g", 0, 0.2884, 0.9016]], "relaxed_in": "r²SCAN+rVV10", "starting_structure": "a calculated one from the Alexandria database"}, "values": {"electron_mass_mₑ": 2.1, "electron_masses_by_direction_mₑ": {"along a": 1.0, "along b": 2.3, "along c": 26}, "electron_mass_within_layers_mₑ": 2.0, "electron_density_of_states_mass_mₑ": 5.0, "effective_density_of_conduction_states_at_300_K_per_cm3": 2.8e+20, "conduction_bottom_at": "near k = (0.1, 0.5, 0)", "distance_to_the_next_conduction_band_eV": 0.51, "hole_mass_mₑ": 1.2, "hole_masses_by_direction_mₑ": {"along a": 0.49, "along b": 2.2, "along c": 14}, "hole_mass_within_layers_mₑ": 0.95, "hole_density_of_states_mass_mₑ": 2.2, "effective_density_of_valence_states_at_300_K_per_cm3": 8.3e+19, "valence_top_at": "zone-boundary point k = (0, 0.5, 0.5)", "distance_to_the_next_valence_band_eV": 0.38}, "ground_state": {"method": "r²SCAN+rVV10", "program": "dft", "energy_above_hull_meV_per_atom": 33, "magnetic_order": "none"}, "notes_on_the_results": {"notes": ["The remaining notes are on the crystal's structure and ground state.", "The crystal lies 33 meV per atom above another structure of this formula, one from the Materials Project in space group Cc.", "At its size, the gap in r²SCAN+rVV10 is typically 20 to 40% too narrow, by our tests, and can be under half the real one."]}, "run_times": {"this_property": ["r²SCAN+rVV10 single point with band energies, 2 runs (5 atoms, 72 k-points): 13 s (bands at 90 k-points) and 14 s (bands at 131 k-points) on 4 vCPUs (Intel Xeon).", "r²SCAN+rVV10 single point with band energies, 4 runs (5 atoms, 72 k-points): from 7 s (bands at 258 k-points) to 14 s (bands at 271 k-points) on 16 vCPUs (Intel Xeon), summing to 44 s.", "BoltzTraP2, band interpolation and Boltzmann transport (5 atoms, 3 bands, 714 irreducible k-points): 32 s on 4 vCPUs (AMD EPYC).", "Together these used 16 vCPU-minutes."]}}